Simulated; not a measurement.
{"formula": "SrSnTeO6", "space_group": "P-31c", "property": "elastic stiffness", "method": {"name": "r²SCAN, from the stresses under strains of about 1% with the atoms relaxed, at 0 K", "program": "dft", "known_error": "In our tests of r²SCAN on semiconductors and insulators without moments, the bulk modulus was typically 6% from the measured one (167 crystals), and the shear modulus 4%, mostly too high (57)."}, "notes": ["The constants are the independent ones, in Voigt's notation, with x along a and y in the plane of a and b.", "The first three moduli are a polycrystal's, as Hill's means of Reuss's and Voigt's bounds, and they give the sound speeds and the Debye temperature. The hydrostatic bulk modulus is a single crystal's, in the limit of zero pressure. The minimum conductivity is Cahill's estimate of what vibrations alone would carry in the same solid fully disordered, at high temperature, and isn't the crystal's.", "An elastically stable crystal can still have unstable vibrations.", "The values leave out spin–orbit coupling.", "The remaining notes are on the crystal's structure and ground state.", "The gap in r²SCAN is typically 20 to 30% too narrow, by our tests."], "values": {"bulk_modulus_GPa": 99.3, "shear_modulus_GPa": 48.2, "young_modulus_GPa": 124, "poisson_ratio": 0.29, "elastically_stable": true, "elastic_constants_GPa": {"C11": 229, "C12": 109, "C13": 53.5, "C33": 103, "C44": 42.0, "C15": 15.4}, "density_g_per_cm3": 5.43, "hydrostatic_bulk_modulus_GPa": 88.2, "bulk_modulus_bounds_GPa": [88.2, 110], "shear_modulus_bounds_GPa": [44.6, 51.8], "universal_anisotropy_index": 1.1, "bulk_over_shear_modulus": 2.06, "young_moduli_along_x_y_z_GPa": [157, 157, 86.3], "linear_compressibilities_along_x_y_z_per_TPa": [1.7, 1.7, 7.92], "longitudinal_sound_speed_km_per_s": 5.49, "transverse_sound_speed_km_per_s": 2.98, "mean_sound_speed_km_per_s": 3.32, "debye_temperature_K": 405, "minimum_lattice_thermal_conductivity_W_per_m_K": 1.1}, "structure": {"cell": {"a": 5.321, "c": 10.72}, "sites": [["Sr", "2b", 0, 0, 0], ["Sn", "2c", "1/3", "2/3", 0.25], ["Te", "2d", "2/3", "1/3", 0.25], ["O", "12i", 0.0188, 0.3851, 0.6473]], "relaxed_in": "r²SCAN", "starting_structure": "a calculated one from the Alexandria database"}, "ground_state": {"method": "r²SCAN", "program": "dft", "energy_above_hull_meV_per_atom": 0, "magnetic_order": "none"}, "run_times": {"this_property": ["r²SCAN relaxation in a fixed cell for the elastic constants, 5 runs (18 atoms, 75 k-points): from 6 s (1 step) to 15 s (5 steps) on 16 vCPUs (AMD EPYC), summing to 62 s."]}}